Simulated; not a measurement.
{"film": "amorphous CaMgSi₂O₆", "guest": "Sb", "method": "Plane-wave PAW DFT in our DFT code, at Γ, in fixed periodic cells with one added atom of the guest. Many starts were proposed by a learned potential, and r²SCAN found every structure here, with a cutoff of 330 eV, coarse grids and a held total spin. Energies are single points at those structures, with a free spin and the program's search for lower electronic states, in r²SCAN, r²SCAN+rVV10 and PBEsol at 570 eV, and in HSE06 and DD-PBE0 at 510 eV. (The cutoffs are smooth, and the program's warnings quote their upper ends, 10% higher.) Another method may prefer another site, spin or path than r²SCAN's. DD-PBE0 is PBE0 with 1/ε∞ of exact exchange, here 0.38. A full shell with a wide gap was tested for a magnetic state only in r²SCAN. There is no spin–orbit coupling, and no thermal or zero-point term. A cell's highest filled and lowest empty Kohn–Sham levels are given where they lie at the guest, shifted for its images, which can put them outside the gap.", "cells": "The film is modelled by 6 periodic cells, with no surface, which were chosen from 8 for a low energy, a wide gap and few dangling bonds. First the learned potential PET-MAD-S 1.6 quenched them from the melt at a median rate of about 70 K/ps, with springs to keep hot anions from pairing. r²SCAN, in an earlier build of our DFT code, then aged each by keeping whichever of over 100 local disturbances lowered it, and r²SCAN+rVV10 relaxed it to zero stress. This record uses 2 of them.", "check_against_measurements": "We found no measured energy of solution or charge level to check these against. Ten ions' bonds in silica, two silicate glasses and As₂Se₃ were a mean of 3.7% from those in X-ray absorption, and mostly too long, which missed our mark of 3%. The measured ions have compensating charges nearby, which these lack, and six are in a glass of another composition.", "known_errors": "Cells scatter by a median 0.14 eV, and in 10 trials another seed's first search moved the stablest energy by a mean of 0.15 eV (each about 6% of a typical one), and at worst by 0.65 eV. In cells four times as large, 9 energies at charge +1 moved by a mean of 0.02 eV (about 1%), 16 at +2 by 0.10 eV (2%), and 10 at higher charges by 0.25 eV (5%), and at worst by 0.53 eV. About a tenth of charged sites have a potential that is centred away from the guest, and can be further off. VASP's r²SCAN, at the same structures, differed from 21 energies of solution by a mean of 0.04 eV (1.5%). A search twice as hard found a site over 0.1 eV lower for 16 of 81 charges, and ended that much higher for 3. Real films have rarer and deeper sites, and other defects, than a few small cells do, and their density may differ.", "film_alone": {"atoms_in_a_cell": {"Ca": 11, "Mg": 11, "O": 66, "Si": 22}, "density_g_per_cm3": 2.88, "r²SCAN_permittivity_at_Γ_as_a_median_of_three_cells": {"static": 7.91, "optical": 2.63}, "gap_at_Γ_eV": {"r²SCAN": 4.8, "r²SCAN+rVV10": 4.7, "PBEsol": 4.13, "HSE06": 5.9, "DD-PBE0": 7.95}}, "definitions": "An energy of solution is that of moving one atom from its own crystal (rhombohedral Sb, relaxed in each semilocal method on a dense mesh), or from the vacuum, to the lowest site found in a cell. Any electrons go to or from the middle of that method's gap. A real contact sets another Fermi level, and each eV higher adds the charge × 1 eV, so a negative energy needn't mean that the metal dissolves. A charge is the whole cell's, and needn't be the guest's oxidation state. Its images are corrected by Kumagai and Oba's scheme. Charges from −1 to +4 were tried. A learned potential relaxed over 100 starts in a cell, in its voids and its bonds, and at each charge r²SCAN relaxed the lowest few and some others. In cell 1 r²SCAN also started from low sites found there for V, Cr and Sn. In cell 2 r²SCAN also started from low sites found there for Pt and Ta. The guest replaces no atom, so a slow reaction with the film could end lower. A charge has values only if r²SCAN leaves no loose electron, hole or spin in the film in at least half of the cells, though the film's own bonds may take up or give a pair of electrons. A level under 0 or over the gap lies in a band. Two of the film's atoms count as bonded up to 0.33 Å over their covalent radii's sum, unless both are Si, Ge, B or P and they share two or more N, O or C neighbours. A bond is listed as broken or made only if their distance also changes by over 0.5 Å, and a metal's contacts with metals, Si or Ge aren't listed.", "stablest_charge_at_mid-gap": {"r²SCAN": "+3", "r²SCAN+rVV10": "+3", "PBEsol": "+3", "HSE06": "+3", "DD-PBE0": "+3"}, "its_mean_energy_of_solution_eV": {"from_its_crystal": {"r²SCAN": 2.32, "r²SCAN+rVV10": 1.97, "PBEsol": 1.86}, "from_the_free_atom": {"r²SCAN+rVV10": -0.82, "PBEsol": -1.24, "HSE06": -0.84, "DD-PBE0": -1.43}}, "references'_moments_μB": {"the_free_atom": 3.0}, "mean_charge_levels_over_the_valence_edge_eV": {"r²SCAN": {"+4/+3": -0.08, "+3/+2": 2.4, "+2/+1": 2.55, "+1/0": 2.67, "0/−1": 2.84}, "r²SCAN+rVV10": {"+4/+3": -0.08, "+3/+2": 2.38, "+2/+1": 2.54, "+1/0": 2.68, "0/−1": 2.83}, "PBEsol": {"+4/+3": -0.3, "+3/+1": 2.22, "+1/−1": 2.53}, "HSE06": {"+4/+3": 0.66, "+3/+2": 3.32, "+2/+1": 3.38, "+1/0": 3.47, "0/−1": 3.63}, "DD-PBE0": {"+4/+3": 1.79, "+3/+2": 4.53, "+2/0": 4.62, "0/−1": 4.84}}, "methods_agree_on": {"the_stablest_charge": true, "the_sign_from_its_crystal": true, "the_sign_from_the_free_atom": true}, "by_charge": {"−1": {"mean_from_its_crystal_eV": {"r²SCAN": 3.18, "r²SCAN+rVV10": 3.0, "PBEsol": 3.09}, "mean_from_the_free_atom_eV": {"r²SCAN": 0.64, "r²SCAN+rVV10": 0.21, "PBEsol": -0.01, "HSE06": 1.15, "DD-PBE0": 1.27}, "r²SCAN_lowest_sites": {"cell 1": {"from_its_crystal_eV": 3.09, "charge_correction_in_that_eV": 0.18, "film's_bonds_changed": {"broken": {"Ca–O": 14, "Mg–O": 6, "Si–O": 3}, "made": {"Ca–O": 11, "Mg–O": 9, "Si–O": 2}}, "neighbours_Å": "O 2.13, Si 2.53, Mg 2.87, Ca 3.67", "guest's_Bader_charge_e": 0.03, "cell's_moment_μB": 0, "highest_filled_level": {"over_the_film's_valence_edge_eV": 2.75, "share_on_the_guest": 0.54}, "atoms_within_3.6_Å_of_the_guest_xyz": "O 0.17 -2.12 -0.10; Si -1.41 0.25 2.09; O -0.39 2.68 0.09; Mg 2.20 -0.98 1.56; O 2.93 -0.87 -0.38; Si -0.79 -2.81 -1.25; Si -1.37 2.72 -1.20; O -2.59 1.75 -1.10; O -2.84 0.91 1.61; O -1.67 -1.31 2.69; O 1.02 -2.09 2.62; O -2.34 -2.39 -1.14; O 3.13 1.74 0.15"}, "cell 2": {"from_its_crystal_eV": 3.27, "charge_correction_in_that_eV": 0.28, "film's_bonds_changed": {"broken": {"Ca–O": 1, "Mg–O": 1, "Si–O": 2}, "made": {"Ca–O": 2, "Mg–O": 1}}, "neighbours_Å": "O 2.17, Si 2.44, O 2.62, Mg 2.94, Ca 3.40", "guest's_Bader_charge_e": 0.0, "cell's_moment_μB": 0, "highest_filled_level": {"over_the_film's_valence_edge_eV": 2.82, "share_on_the_guest": 0.52}, "atoms_within_3.6_Å_of_the_guest_xyz": "O 0.61 -1.15 1.73; Si 0.48 1.93 1.41; O 0.07 2.36 -1.13; O 0.15 -2.75 -0.34; Mg -2.41 -0.34 1.65; O -2.44 2.03 -0.67; Si 2.15 -1.36 2.14; Mg -0.32 -2.95 1.58; Si -1.32 2.49 -1.84; O -3.27 -0.81 -0.16; O -0.91 2.91 1.47; Ca -0.02 -0.66 -3.34; O 1.73 2.79 1.00; O 1.56 0.79 -2.98; O 0.70 1.53 3.02; Mg 2.19 -2.59 -0.63; O -1.40 1.35 -3.02"}}}, "0": {"mean_from_its_crystal_eV": {"r²SCAN": 2.74, "r²SCAN+rVV10": 2.52, "PBEsol": 2.67}, "mean_from_the_free_atom_eV": {"r²SCAN": 0.2, "r²SCAN+rVV10": -0.27, "PBEsol": -0.43, "HSE06": 0.48, "DD-PBE0": 0.41}, "r²SCAN_lowest_sites": {"cell 1": {"from_its_crystal_eV": 2.74, "film's_bonds_changed": {"broken": {"Ca–O": 15, "Mg–O": 6, "Si–O": 3}, "made": {"Ca–O": 9, "Mg–O": 9, "Si–O": 2}}, "neighbours_Å": "O 2.04, Si 2.61, Mg 3.18", "guest's_Bader_charge_e": 0.59, "cell's_moment_μB": 1.0, "guest's_Hirshfeld_moment_μB": 0.63, "highest_filled_level": {"over_the_film's_valence_edge_eV": 1.43, "share_on_the_guest": 0.56}, "lowest_empty_level": {"over_the_film's_valence_edge_eV": 2.95, "share_on_the_guest": 0.56}}, "cell 2": {"from_its_crystal_eV": 2.73, "film's_bonds_changed": {"broken": {"Ca–O": 1, "Si–O": 2}, "made": {"Ca–O": 2, "Mg–O": 1}}, "neighbours_Å": "O 2.14, O 2.43, Si 2.48, Ca 3.39", "guest's_Bader_charge_e": 0.61, "cell's_moment_μB": 1.0, "guest's_Hirshfeld_moment_μB": 0.64, "highest_filled_level": {"over_the_film's_valence_edge_eV": 1.65, "share_on_the_guest": 0.55}, "lowest_empty_level": {"over_the_film's_valence_edge_eV": 3.16, "share_on_the_guest": 0.56}, "atoms_within_3.6_Å_of_the_guest_xyz": "O 0.55 -1.17 1.70; O 0.02 2.21 -1.01; Si 0.35 1.88 1.58; O 0.09 -2.82 -0.24; O -2.49 1.90 -0.50; O 1.46 0.66 -2.81; Si -1.40 2.38 -1.69; O 1.63 2.66 1.13; Si 2.06 -1.45 2.22; O -3.24 -0.89 0.02; Ca -0.13 -0.77 -3.30; O 2.80 -1.26 -1.47; O -1.03 2.83 1.62; O -1.49 1.25 -2.87; Mg -0.41 -3.03 1.69; Mg -2.85 -0.47 1.97; O 0.56 1.42 3.16; O 3.12 1.36 -0.92; Mg 1.77 2.96 -0.86; Si 2.85 0.19 -2.13; Mg 2.16 -2.79 -0.52"}}}, "+1": {"mean_from_its_crystal_eV": {"r²SCAN": 2.47, "r²SCAN+rVV10": 2.19, "PBEsol": 2.16}, "mean_from_the_free_atom_eV": {"r²SCAN": -0.07, "r²SCAN+rVV10": -0.6, "PBEsol": -0.94, "HSE06": -0.04, "DD-PBE0": -0.17}, "r²SCAN_lowest_sites": {"cell 1": {"from_its_crystal_eV": 2.56, "charge_correction_in_that_eV": 0.21, "film's_bonds_changed": {"broken": {"Ca–O": 1, "Mg–O": 1}, "made": {"Mg–O": 1}}, "neighbours_Å": "O 2.27, O 2.30, O 2.34, Ca 3.38", "guest's_Bader_charge_e": 0.7, "cell's_moment_μB": 0, "highest_filled_level": {"over_the_film's_valence_edge_eV": 1.86, "share_on_the_guest": 0.58}, "lowest_empty_level": {"over_the_film's_valence_edge_eV": 3.86, "share_on_the_guest": 0.47}}, "cell 2": {"from_its_crystal_eV": 2.38, "charge_correction_in_that_eV": 0.13, "film's_bonds_changed": {"broken": {"Ca–O": 1, "Mg–O": 1, "Si–O": 2}, "made": {"Ca–O": 2, "Mg–O": 2}}, "neighbours_Å": "O 2.07, O 2.15, Si 2.65, Ca 3.32", "guest's_Bader_charge_e": 1.28, "cell's_moment_μB": 0, "highest_filled_level": {"over_the_film's_valence_edge_eV": 0.34, "share_on_the_guest": 0.32}, "lowest_empty_level": {"over_the_film's_valence_edge_eV": 3.63, "share_on_the_guest": 0.38}, "atoms_within_3.6_Å_of_the_guest_xyz": "O -1.15 0.91 1.46; O -0.67 -2.03 0.19; Si 1.51 -0.71 2.06; O -0.45 2.54 -0.73; O 2.33 -0.72 -1.18; O 1.01 1.04 -2.66; Si -0.38 2.32 1.93; Si 2.42 0.69 -1.95; O 2.62 1.86 -0.73; Si -1.28 -2.83 -1.14; O 0.99 2.86 1.37; Ca -0.72 -0.19 -3.24; O 1.99 -2.16 1.56; Mg 2.34 -2.46 -0.35; Mg -0.99 -2.63 2.08; O 2.75 0.30 2.23; O 0.56 -1.01 3.40"}}}, "+2": {"mean_from_its_crystal_eV": {"r²SCAN": 2.32, "r²SCAN+rVV10": 2.0, "PBEsol": 2.08}, "mean_from_the_free_atom_eV": {"r²SCAN+rVV10": -0.79, "PBEsol": -1.02, "HSE06": -0.47, "DD-PBE0": -0.88}, "r²SCAN_lowest_sites": {"cell 1": {"from_its_crystal_eV": 2.36, "charge_correction_in_that_eV": 0.7, "film's_bonds_changed": {"broken": {"Ca–O": 6, "Mg–O": 1}, "made": {"Ca–O": 6, "Mg–O": 1}}, "neighbours_Å": "O 2.06, O 2.12, O 2.27", "guest's_Bader_charge_e": 1.43, "cell's_moment_μB": 1.0, "guest's_Hirshfeld_moment_μB": 0.69, "highest_filled_level": {"over_the_film's_valence_edge_eV": 1.65, "share_on_the_guest": 0.63}, "lowest_empty_level": {"over_the_film's_valence_edge_eV": 3.31, "share_on_the_guest": 0.61}, "atoms_within_3.6_Å_of_the_guest_xyz": "O -0.32 -1.50 1.37; O -0.80 -1.44 -1.34; O 0.60 1.09 1.91; O 2.39 -1.44 1.12; O 1.26 0.19 -2.97; O -2.04 0.04 2.57; Si -1.25 -1.36 2.73; Si 1.33 2.55 1.80; O 2.67 -1.47 -1.65; O 1.45 3.15 0.26; Mg -1.26 1.84 2.68; Ca -1.97 -2.91 0.36"}, "cell 2": {"from_its_crystal_eV": 2.28, "charge_correction_in_that_eV": 0.42, "film's_bonds_changed": {"broken": {"Ca–O": 2, "Mg–O": 4, "Si–O": 2}, "made": {"Ca–O": 3, "Mg–O": 6, "Si–O": 1}}, "neighbours_Å": "O 2.08, O 2.21, O 2.37, O 2.53, Ca 3.07", "guest's_Bader_charge_e": 1.39, "cell's_moment_μB": 1.0, "guest's_Hirshfeld_moment_μB": 0.64, "highest_filled_level": {"over_the_film's_valence_edge_eV": 0.99, "share_on_the_guest": 0.57}, "lowest_empty_level": {"over_the_film's_valence_edge_eV": 2.57, "share_on_the_guest": 0.57}, "atoms_within_3.6_Å_of_the_guest_xyz": "O -0.85 0.53 1.82; O -0.30 2.14 -0.46; O -0.48 -2.28 0.47; O 1.16 0.55 -2.18; Si -0.17 1.95 2.34; Ca -0.67 -0.60 -2.94; Si 2.65 0.29 -1.55; O 2.81 -1.15 -0.89; O 2.81 1.54 -0.40; O 1.16 2.50 1.71; Si -1.73 2.53 -1.08; O -1.92 1.48 -2.32; Mg 1.37 3.10 -0.20; Si -1.06 -3.13 -0.77; O -3.39 -0.62 0.49; O -2.83 2.14 0.11; O 1.85 -2.34 1.94"}}}, "+3": {"mean_from_its_crystal_eV": {"r²SCAN": 2.32, "r²SCAN+rVV10": 1.97, "PBEsol": 1.86}, "mean_from_the_free_atom_eV": {"r²SCAN+rVV10": -0.82, "PBEsol": -1.24, "HSE06": -0.84, "DD-PBE0": -1.43}, "r²SCAN_lowest_sites": {"cell 1": {"charge_correction_in_that_eV": 1.72, "film's_bonds_changed": {"broken": {"Ca–O": 6, "Mg–O": 1}, "made": {"Ca–O": 5, "Mg–O": 1}}, "neighbours_Å": "O 2.03, O 2.04, O 2.16, O 2.19", "guest's_Bader_charge_e": 2.08, "cell's_moment_μB": 0, "lowest_empty_level": {"over_the_film's_valence_edge_eV": 3.31, "share_on_the_guest": 0.5}, "atoms_within_3.6_Å_of_the_guest_xyz": "O -0.35 -1.48 1.35; O 1.93 -0.56 0.34; O -0.87 -1.39 -1.41; O 0.36 1.22 1.78; O -2.19 0.11 2.27; Si -1.43 -1.28 2.61; O 1.00 0.39 -3.12; Si 2.89 -1.57 -0.52; Si 1.05 2.72 1.64; O 1.17 3.26 0.08; Ca 2.23 0.30 2.68; Mg -1.56 1.97 2.52; O 2.52 -1.41 -2.13"}, "cell 2": {"from_its_crystal_eV": 2.4, "charge_correction_in_that_eV": 1.12, "film's_bonds_changed": {"broken": {"Ca–O": 13, "Mg–O": 8, "Si–O": 4}, "made": {"Ca–O": 15, "Mg–O": 13, "Si–O": 3}}, "neighbours_Å": "O 2.03, O 2.26, O 2.27, O 2.37, O 2.64", "guest's_Bader_charge_e": 2.02, "cell's_moment_μB": 0, "highest_filled_level": {"over_the_film's_valence_edge_eV": -0.52, "share_on_the_guest": 0.22}, "lowest_empty_level": {"over_the_film's_valence_edge_eV": 3.18, "share_on_the_guest": 0.49}, "atoms_within_3.6_Å_of_the_guest_xyz": "O 1.60 -0.97 -0.77; O 1.52 1.49 0.77; O -1.06 -1.73 1.02; O 0.67 1.59 -1.63; O -1.69 -0.64 -1.93; O -2.57 0.38 0.71; Si 1.78 2.25 -0.65; O -0.35 1.32 2.74; Si -2.64 -1.17 1.00; O -0.94 2.94 0.27; Mg -1.97 1.88 1.68; Mg -1.09 2.56 -1.64; O 1.98 -1.87 1.91; Si 2.21 -1.14 -2.30; Ca 3.40 0.19 0.94"}}}, "+4": {"mean_from_its_crystal_eV": {"r²SCAN": 4.8, "r²SCAN+rVV10": 4.41, "PBEsol": 4.22}, "mean_from_the_free_atom_eV": {"r²SCAN": 2.26, "r²SCAN+rVV10": 1.62, "PBEsol": 1.12, "HSE06": 1.46, "DD-PBE0": 0.76}, "r²SCAN_lowest_sites": {"cell 1": {"from_its_crystal_eV": 4.61, "charge_correction_in_that_eV": 2.62, "film's_bonds_changed": {"broken": {"Ca–O": 9, "Mg–O": 2}, "made": {"Ca–O": 7, "Mg–O": 1}}, "neighbours_Å": "O 2.05, O 2.11, O 2.11, O 2.14, O 2.16, O 2.54", "guest's_Bader_charge_e": 2.42, "cell's_moment_μB": 1.0, "guest's_Hirshfeld_moment_μB": 0.29, "highest_filled_level": {"over_the_film's_valence_edge_eV": -0.73, "share_on_the_guest": 0.28}, "lowest_empty_level": {"over_the_film's_valence_edge_eV": 0.2, "share_on_the_guest": 0.29}, "atoms_within_3.6_Å_of_the_guest_xyz": "O -0.77 -1.81 0.58; O 1.95 -0.68 0.42; O 0.64 2.01 0.17; O 0.34 0.19 2.11; O -1.93 0.58 0.75; O -0.26 -0.58 -2.46; Si 1.95 -0.29 2.06; Mg -1.40 -0.83 2.65; O -2.78 -0.30 -1.58; Ca -1.04 2.32 2.14; Si -3.26 0.56 -0.30; Si -1.84 -1.10 -2.62; Si -0.49 -3.40 0.80"}, "cell 2": {"from_its_crystal_eV": 4.99, "charge_correction_in_that_eV": 2.29, "film's_bonds_changed": {"broken": {"Ca–O": 14, "Mg–O": 7, "Si–O": 4}, "made": {"Ca–O": 13, "Mg–O": 12, "Si–O": 3}}, "neighbours_Å": "O 1.98, O 2.09, O 2.20, O 2.23, O 2.37, O 2.41", "guest's_Bader_charge_e": 2.42, "cell's_moment_μB": 1.0, "guest's_Hirshfeld_moment_μB": 0.29, "highest_filled_level": {"over_the_film's_valence_edge_eV": -0.73, "share_on_the_guest": 0.28}, "lowest_empty_level": {"over_the_film's_valence_edge_eV": 0.02, "share_on_the_guest": 0.29}, "atoms_within_3.6_Å_of_the_guest_xyz": "O 1.55 -1.03 -0.68; O -0.84 -1.62 1.02; O 1.46 1.38 0.89; O 0.65 1.55 -1.47; O -2.20 0.46 0.75; O -1.53 -0.59 -1.77; Si 1.80 2.21 -0.50; Si -2.45 -1.11 1.12; O -0.84 3.01 0.41; Mg -1.05 2.65 -1.49; O -0.29 1.38 2.91; Mg -1.85 1.99 1.85; Si 2.25 -1.15 -2.20; O 2.09 -1.86 2.04; Si -2.46 -2.05 -1.60"}}}}, "run_times": ["the guest's starting places, by geometry alone, 2 runs: 11 s each on 4 vCPUs (AMD EPYC 9755).", "relaxations with a learned potential, and not DFT, 24 runs (111 atoms): 7 to 67 s each on one shared H100.", "relaxations at each charge, in r²SCAN at the searches' cutoff, in our DFT code, 2 runs (111 atoms): 181 to 194 s each on one H100.", "relaxations at each charge, in r²SCAN at the searches' cutoff, in our DFT code, 13 runs (111 atoms): 209 to 1,479 s each on 4 vCPUs (AMD EPYC 9755).", "relaxations of the film with the guest taken out, in r²SCAN at the searches' cutoff, in our DFT code, 5 runs (110 atoms): 324 to 952 s each on 4 vCPUs (AMD EPYC 9755).", "single points in r²SCAN, with the search for lower states, in our DFT code, 5 runs (110 atoms): 111 to 252 s each on 8 vCPUs (AMD EPYC 9755).", "single points in r²SCAN, then r²SCAN+rVV10, then PBEsol, with the search for lower states, in our DFT code, 14 runs (110 to 111 atoms): 50 to 600 s each on 8 vCPUs (AMD EPYC, AMD EPYC 9755, Intel Xeon).", "single points in HSE06, then DD-PBE0, with the search for lower states, in our DFT code, 2 runs (110 atoms): 20 to 23 s each on one H200.", "single points in HSE06, then DD-PBE0, with the search for lower states, in our DFT code, 12 runs (111 atoms): 15 to 42 s each on one H100.", "the free atom in r²SCAN, in our DFT code (1 atoms): 38 s on 8 vCPUs (AMD EPYC).", "the free atom in r²SCAN+rVV10, in our DFT code (1 atoms): 64 s on 8 vCPUs (AMD EPYC).", "the free atom in PBEsol, in our DFT code (1 atoms): 25 s on 8 vCPUs (AMD EPYC).", "the free atom in HSE06, in our DFT code (1 atoms): 30 s on 8 vCPUs (AMD EPYC).", "the free atom in DD-PBE0, in our DFT code (1 atoms): 49 s on 8 vCPUs (AMD EPYC 9755).", "the guest's own crystal, relaxed in r²SCAN, in our DFT code (2 atoms): 23 s on 8 vCPUs (AMD EPYC).", "the guest's own crystal, relaxed in r²SCAN+rVV10, in our DFT code (2 atoms): 21 s on 8 vCPUs (AMD EPYC).", "the guest's own crystal, relaxed in PBEsol, in our DFT code (2 atoms): 15 s on 8 vCPUs (AMD EPYC)."]}